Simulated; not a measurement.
{"series": "Capture at the levels of C_O–In_Ga in β-Ga₂O₃", "what_changes": "the charge", "about": "These values are gathered from the members' own records, and the series may have further members that aren't given here. A pair of members is compared in the methods that have both. The methods disagree on it if two put it in opposite orders, each by more than any stated margin, and it's otherwise too close to tell if one is within that margin. Signs are counted likewise. A percentage is null where the mean size is within the margin. Agreement between methods doesn't show that they're right.", "quantities": [{"quantity": "the level above the valence band, in eV", "methods_and_checks": ["DFT, in supercells of 120 to 224 sites, with the screened hybrid HSE06, r²SCAN with 1/ε∞ of exact exchange (DD-r²SCAN), the middle-range hybrid HISS and plain r²SCAN. Each has its own band edges and its own curves, along the line between the two charges' minima. A small v is a vacancy. HSE06's levels passed their lab check, missing 55 measured ones, mostly in Si, Ge and GaN, by 0.13 eV on average (10% of the gap), while HISS's and r²SCAN's failed it. HSE06's differences within a host missed by 0.14 eV, nearly their own mean size, its only three in oxides were about 0.4 eV too shallow, and no gate oxide or silicon nitride was checked."], "members": [{"member": "(+2/+1)", "note": "It lies on site 1 of O's 3 kinds (3 Ga at a mean 1.91 Å in the crystal) and site 2 of Ga's 2 kinds (6 O at a mean 2.00 Å in the crystal). +1 is never the stable charge. Its own record has further notes.", "HSE06": 2.43, "DD-r²SCAN": 3.07, "HISS": 3.08, "r²SCAN": 1.49}, {"member": "(0/-1)", "note": "It lies on site 2 of Ga's 2 kinds (6 O at a mean 2.00 Å in the crystal) and site 3 of O's 3 kinds (3 Ga at a mean 1.87 Å in the crystal). Its own record has further notes.", "HSE06": 3.74, "DD-r²SCAN": 4.2, "HISS": 4.3, "r²SCAN": 2.65}], "agreement": {"margin": 0.03, "all methods": {"on_each_member's_sign": {"disagree": 0}, "on_each_pair's_order": {"disagree": 0}}, "DD-r²SCAN against HSE06": {"on_each_member's_sign": {"disagree": 0}, "on_each_pair's_order": {"disagree": 0}, "mean_difference": 0.55, "mean_absolute_difference_as_percent_of_the_mean_size": 17.8, "mean_absolute_difference_in_changes_between_members_as_percent_of_their_mean_size": 13.7}, "HISS against HSE06": {"on_each_member's_sign": {"disagree": 0}, "on_each_pair's_order": {"disagree": 0}, "mean_difference": 0.605, "mean_absolute_difference_as_percent_of_the_mean_size": 19.6, "mean_absolute_difference_in_changes_between_members_as_percent_of_their_mean_size": 6.9}, "r²SCAN against HSE06": {"on_each_member's_sign": {"disagree": 0}, "on_each_pair's_order": {"disagree": 0}, "mean_difference": -1.02, "mean_absolute_difference_as_percent_of_the_mean_size": 32.9, "mean_absolute_difference_in_changes_between_members_as_percent_of_their_mean_size": 11.5}}}, {"quantity": "the mean of the two charges' relaxation energies, in eV", "methods_and_checks": ["DFT, in supercells of 120 to 224 sites, with the screened hybrid HSE06, r²SCAN with 1/ε∞ of exact exchange (DD-r²SCAN), the middle-range hybrid HISS and plain r²SCAN. Each has its own band edges and its own curves, along the line between the two charges' minima. A small v is a vacancy. These missed their lab check: 20 in HSE06, mostly in GaN, were too large by 0.17 eV on average (53% of their mean), as an offset and not a factor, though changes within a host were good to 28%."], "members": [{"member": "(+2/+1)", "note": "It lies on site 1 of O's 3 kinds (3 Ga at a mean 1.91 Å in the crystal) and site 2 of Ga's 2 kinds (6 O at a mean 2.00 Å in the crystal). +1 is never the stable charge. Its own record has further notes.", "HSE06": 1.32, "DD-r²SCAN": 1.41, "HISS": 1.45, "r²SCAN": 1.2}, {"member": "(0/-1)", "note": "It lies on site 2 of Ga's 2 kinds (6 O at a mean 2.00 Å in the crystal) and site 3 of O's 3 kinds (3 Ga at a mean 1.87 Å in the crystal). Its own record has further notes. HSE06's, DD-r²SCAN's, HISS's and r²SCAN's rest on an extended curve.", "HSE06": 2.19}]}, {"quantity": "the classical barrier to capturing an electron, in eV, where the level is in the gap and the curves give one under 2.5", "methods_and_checks": ["DFT, in supercells of 120 to 224 sites, with the screened hybrid HSE06, r²SCAN with 1/ε∞ of exact exchange (DD-r²SCAN), the middle-range hybrid HISS and plain r²SCAN. Each has its own band edges and its own curves, along the line between the two charges' minima. A small v is a vacancy. These missed their lab check: half of 16 in HSE06 were 0.12 to 2.3 eV where the measured activation energy is under 0.09, so a high one doesn't show that the real capture is slow."], "members": [{"member": "(+2/+1)", "note": "It lies on site 1 of O's 3 kinds (3 Ga at a mean 1.91 Å in the crystal) and site 2 of Ga's 2 kinds (6 O at a mean 2.00 Å in the crystal). +1 is never the stable charge. Its own record has further notes. HSE06's, DD-r²SCAN's and r²SCAN's rest on an extended curve.", "HSE06": 0.05, "r²SCAN": 0.02}, {"member": "(0/-1)", "note": "It lies on site 2 of Ga's 2 kinds (6 O at a mean 2.00 Å in the crystal) and site 3 of O's 3 kinds (3 Ga at a mean 1.87 Å in the crystal). Its own record has further notes. DD-r²SCAN's and r²SCAN's rest on an extended curve."}]}]}